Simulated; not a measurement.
{"formula": "Hf3CrB7", "space_group": "Cmcm", "property": "Bader charges", "method": {"name": "r²SCAN, with Bader's analysis of the density", "program": "our DFT code", "known_error": "In our tests on over 100 crystals, our DFT code's and VASP's mean charges of an element differed by 0.01 e in the median, and by about 0.3 e at most, in perchlorates, where our DFT code's match a calculation with all the electrons."}, "notes": ["Sites are numbered by element in the order of the structure's list, and are given only where an element's atoms differ by 0.05 e or more.", "A Bader charge is not an oxidation state: in a salt it's usually smaller, and in an alloy it also counts how the atoms share the space.", "Our own script averages the atoms' charges, and gives any maximum of the density on a bond between two like atoms of a non-metal or metalloid to those atoms.", "Electrons between the atoms, as in an electride, count as an atom's unless the density has a maximum there.", "The values leave out spin–orbit coupling.", "The remaining notes are on the crystal's structure and ground state.", "r²SCAN puts the magnetic metals Cr, Fe and Co too low in energy beside many of their compounds, so one that has been made can seem unstable, most of all where that element is among its competing phases.", "r²SCAN can give a metal moments that are too large, or that the real one lacks, and can choose the wrong order."], "values": {"mean_charges_e": {"Hf": 1.69, "Cr": 0.84, "B": -0.84}, "charges_of_unlike_sites_e": {"Hf1": 1.63, "Hf2": 1.71, "B1": -1.1, "B2": -0.89, "B3": -0.73, "B4": -0.77}, "mean_basin_volumes_Å3": {"Hf": 12.0, "Cr": 8.7, "B": 9.0}}, "structure": {"cell": {"a": 3.26, "b": 14.777, "c": 8.944}, "sites": [["Hf", "4c", 0, 0.2471, 0.25], ["Hf", "8f", 0, 0.1069, 0.555], ["Cr", "4c", 0, 0.0479, 0.25], ["B", "4c", 0, 0.4422, 0.25], ["B", "8f", 0, 0.2732, 0.5322], ["B", "8f", 0, 0.3675, 0.6518], ["B", "8f", 0, 0.4835, 0.5933]], "relaxed_in": "r²SCAN", "starting_structure": "a calculated one from the Alexandria database"}, "ground_state": {"method": "r²SCAN", "program": "our DFT code", "energy_above_hull_meV_per_atom": 53, "magnetic_order": "antiferromagnetic"}, "run_times": {"this_property": ["Our DFT code, r²SCAN single point with Bader charges (44 atoms, 240 k-points, spin-polarised): 2.4 min on 16 vCPUs (Intel Xeon)."]}}